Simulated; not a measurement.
{"series": "Ions by the loss of X from Si(NEtMe)X3, in the gas", "what_changes": "the ligand X", "about": "These values are gathered from the members' own records, and the series may have further members that aren't given here. A pair of members is compared in the methods that have both. The methods disagree on it if two put it in opposite orders, each by more than any stated margin, and it's otherwise too close to tell if one is within that margin. Signs are counted likewise. A percentage is null where the mean size is within the margin. Agreement between methods doesn't show that they're right.", "quantities": [{"quantity": "the threshold at 0 K of dissociative attachment, with the electron on what is lost, in eV", "methods_and_checks": ["A threshold is the least energy that an electron has to bring for the parts at rest, with no barrier or resonance calculated, and a negative one means that the step gives out energy. Single points in PySCF, in a triple-zeta basis with diffuse functions (quadruple zeta for CCSD(T)), on ωB97X-D3(BJ) structures, with a shared spin–orbit shift and, unless the value is vertical, zero-point energy. A member may never have been made. Each ion has the lowest form that any start reached. Other isomers weren't searched for, and may lie lower. Thresholds of attachment aren't checked against measurements."], "members": [{"member": "e⁻ + SiH3(NEtMe) → SiH2(NEtMe) + H⁻ (X = H)", "ωB97M-V": 3.03, "PBE0-D3(BJ)": 2.98, "r²SCAN-D4": 2.88, "B2GP-PLYP-D3(BJ)": 3.18, "CCSD(T)": 3.06}, {"member": "e⁻ + SiMe3(NEtMe) → SiMe2(NEtMe) + CH3⁻ (X = Me)", "ωB97M-V": 3.89, "PBE0-D3(BJ)": 3.77, "r²SCAN-D4": 3.65, "B2GP-PLYP-D3(BJ)": 3.81, "CCSD(T)": 3.8}, {"member": "e⁻ + SiF3(NEtMe) → SiF2(NEtMe) + F⁻ (X = F)", "ωB97M-V": 3.67, "PBE0-D3(BJ)": 3.49, "r²SCAN-D4": 3.51, "B2GP-PLYP-D3(BJ)": 3.57, "CCSD(T)": 3.71}, {"member": "e⁻ + SiCl3(NEtMe) → SiCl2(NEtMe) + Cl⁻ (X = Cl)", "ωB97M-V": 1.23, "PBE0-D3(BJ)": 1.09, "r²SCAN-D4": 1.01, "B2GP-PLYP-D3(BJ)": 1.16, "CCSD(T)": 1.22}, {"member": "e⁻ + Si(NMe2)3(NEtMe) → Si(NMe2)2(NEtMe) + NMe2⁻ (X = NMe2, dimethylamido)", "ωB97M-V": 3.87, "PBE0-D3(BJ)": 3.61, "r²SCAN-D4": 3.43, "B2GP-PLYP-D3(BJ)": 3.76}, {"member": "e⁻ + Si(NEtMe)(OMe)3 → Si(NEtMe)(OMe)2 + OCH3⁻ (X = OMe, methoxo)", "ωB97M-V": 3.83, "PBE0-D3(BJ)": 3.58, "r²SCAN-D4": 3.5, "B2GP-PLYP-D3(BJ)": 3.75}], "agreement": {"margin": 0.05, "all methods": {"on_each_member's_sign": {"agree": 6, "disagree": 0}, "on_each_pair's_order": {"agree": 11, "disagree": 1, "too_close_to_tell": 3}}, "PBE0-D3(BJ) against ωB97M-V": {"on_each_member's_sign": {"agree": 6, "disagree": 0}, "on_each_pair's_order": {"agree": 13, "disagree": 0, "too_close_to_tell": 2}, "mean_difference": -0.167, "mean_absolute_difference_as_percent_of_the_mean_size": 5.1, "mean_absolute_difference_in_changes_between_members_as_percent_of_their_mean_size": 9.3}, "r²SCAN-D4 against ωB97M-V": {"on_each_member's_sign": {"agree": 6, "disagree": 0}, "on_each_pair's_order": {"agree": 11, "disagree": 1, "too_close_to_tell": 3}, "mean_difference": -0.257, "mean_absolute_difference_as_percent_of_the_mean_size": 7.9, "mean_absolute_difference_in_changes_between_members_as_percent_of_their_mean_size": 12.4}, "B2GP-PLYP-D3(BJ) against ωB97M-V": {"on_each_member's_sign": {"agree": 6, "disagree": 0}, "on_each_pair's_order": {"agree": 13, "disagree": 0, "too_close_to_tell": 2}, "mean_difference": -0.0483, "mean_absolute_difference_as_percent_of_the_mean_size": 3.0, "mean_absolute_difference_in_changes_between_members_as_percent_of_their_mean_size": 8.7}, "CCSD(T) against ωB97M-V": {"on_each_member's_sign": {"agree": 4, "disagree": 0}, "on_each_pair's_order": {"agree": 6, "disagree": 0}, "mean_difference": -0.0075, "mean_absolute_difference_as_percent_of_the_mean_size": 1.4, "mean_absolute_difference_in_changes_between_members_as_percent_of_their_mean_size": 5.0}}}, {"quantity": "the threshold at 0 K of dissociative ionisation, in eV", "methods_and_checks": ["A threshold is the least energy that an electron has to bring for the parts at rest, with no barrier or resonance calculated, and a negative one means that the step gives out energy. Single points in PySCF, in a triple-zeta basis with diffuse functions (quadruple zeta for CCSD(T)), on ωB97X-D3(BJ) structures, with a shared spin–orbit shift and, unless the value is vertical, zero-point energy. A member may never have been made. Each ion has the lowest form that any start reached. Other isomers weren't searched for, and may lie lower. The check that follows covers only the members that are marked as within it. On 16 measured thresholds of dissociative ionisation (of halomethanes, three hydrides and three carbonyls), ωB97M-V is off by a mean of 0.25 eV (2.1%), which passes the limit of 3% that was set beforehand, as do its trends."], "members": [{"member": "e⁻ + SiH3(NEtMe) → SiH2(NEtMe)⁺ + H + 2 e⁻ (X = H)", "ωB97M-V": 9.92, "PBE0-D3(BJ)": 9.85, "r²SCAN-D4": 9.89, "B2GP-PLYP-D3(BJ)": 9.82, "CCSD(T)": 9.95}, {"member": "e⁻ + SiMe3(NEtMe) → SiMe2(NEtMe)⁺ + CH3 + 2 e⁻ (X = Me)", "ωB97M-V": 9.19, "PBE0-D3(BJ)": 9.12, "r²SCAN-D4": 8.98, "B2GP-PLYP-D3(BJ)": 9.07, "CCSD(T)": 9.22}, {"member": "e⁻ + SiF3(NEtMe) → SiF2(NEtMe)⁺ + F + 2 e⁻ (X = F)", "ωB97M-V": 13.93, "PBE0-D3(BJ)": 13.82, "r²SCAN-D4": 13.93, "B2GP-PLYP-D3(BJ)": 13.89, "CCSD(T)": 14.02}, {"member": "e⁻ + SiCl3(NEtMe) → SiCl2(NEtMe)⁺ + Cl + 2 e⁻ (X = Cl)", "ωB97M-V": 11.31, "PBE0-D3(BJ)": 11.27, "r²SCAN-D4": 11.27, "B2GP-PLYP-D3(BJ)": 11.19, "CCSD(T)": 11.28}, {"member": "e⁻ + Si(NMe2)3(NEtMe) → Si(NMe2)2(NEtMe)⁺ + NMe2 + 2 e⁻ (X = NMe2, dimethylamido)", "ωB97M-V": 9.07, "PBE0-D3(BJ)": 8.94, "r²SCAN-D4": 8.79, "B2GP-PLYP-D3(BJ)": 8.98}, {"member": "e⁻ + Si(NEtMe)(OMe)3 → Si(NEtMe)(OMe)2⁺ + OCH3 + 2 e⁻ (X = OMe, methoxo)", "ωB97M-V": 10.75, "PBE0-D3(BJ)": 10.6, "r²SCAN-D4": 10.58, "B2GP-PLYP-D3(BJ)": 10.72}], "agreement": {"margin": 0.05, "all methods": {"on_each_member's_sign": {"agree": 6, "disagree": 0}, "on_each_pair's_order": {"agree": 15, "disagree": 0}}, "PBE0-D3(BJ) against ωB97M-V": {"on_each_member's_sign": {"agree": 6, "disagree": 0}, "on_each_pair's_order": {"agree": 15, "disagree": 0}, "mean_difference": -0.095, "mean_absolute_difference_as_percent_of_the_mean_size": 0.9, "mean_absolute_difference_in_changes_between_members_as_percent_of_their_mean_size": 2.4}, "r²SCAN-D4 against ωB97M-V": {"on_each_member's_sign": {"agree": 6, "disagree": 0}, "on_each_pair's_order": {"agree": 15, "disagree": 0}, "mean_difference": -0.122, "mean_absolute_difference_as_percent_of_the_mean_size": 1.1, "mean_absolute_difference_in_changes_between_members_as_percent_of_their_mean_size": 6.6}, "B2GP-PLYP-D3(BJ) against ωB97M-V": {"on_each_member's_sign": {"agree": 6, "disagree": 0}, "on_each_pair's_order": {"agree": 15, "disagree": 0}, "mean_difference": -0.0833, "mean_absolute_difference_as_percent_of_the_mean_size": 0.8, "mean_absolute_difference_in_changes_between_members_as_percent_of_their_mean_size": 2.2}, "CCSD(T) against ωB97M-V": {"on_each_member's_sign": {"agree": 4, "disagree": 0}, "on_each_pair's_order": {"agree": 6, "disagree": 0}, "mean_difference": 0.03, "mean_absolute_difference_as_percent_of_the_mean_size": 0.4, "mean_absolute_difference_in_changes_between_members_as_percent_of_their_mean_size": 2.3}}}, {"quantity": "the threshold at 0 K of dissociative attachment, with the electron on what remains, in eV", "methods_and_checks": ["A threshold is the least energy that an electron has to bring for the parts at rest, with no barrier or resonance calculated, and a negative one means that the step gives out energy. Single points in PySCF, in a triple-zeta basis with diffuse functions (quadruple zeta for CCSD(T)), on ωB97X-D3(BJ) structures, with a shared spin–orbit shift and, unless the value is vertical, zero-point energy. A member may never have been made. Each ion has the lowest form that any start reached. Other isomers weren't searched for, and may lie lower. Thresholds of attachment aren't checked against measurements."], "members": [{"member": "e⁻ + SiH3(NEtMe) → SiH2(NEtMe)⁻ + H (X = H)", "ωB97M-V": 2.61, "PBE0-D3(BJ)": 2.55, "r²SCAN-D4": 2.59, "B2GP-PLYP-D3(BJ)": 2.7, "CCSD(T)": 2.65}, {"member": "e⁻ + SiMe3(NEtMe) → SiMe2(NEtMe)⁻ + CH3 (X = Me)", "ωB97M-V": 3.01, "PBE0-D3(BJ)": 2.98, "r²SCAN-D4": 2.84, "B2GP-PLYP-D3(BJ)": 3.0, "CCSD(T)": 2.94}, {"member": "e⁻ + SiF3(NEtMe) → SiF2(NEtMe)⁻ + F (X = F)", "ωB97M-V": 5.11, "PBE0-D3(BJ)": 5.06, "r²SCAN-D4": 5.24, "B2GP-PLYP-D3(BJ)": 5.25, "CCSD(T)": 5.26}, {"member": "e⁻ + SiCl3(NEtMe) → SiCl2(NEtMe)⁻ + Cl (X = Cl)", "ωB97M-V": 2.42, "PBE0-D3(BJ)": 2.46, "r²SCAN-D4": 2.52, "B2GP-PLYP-D3(BJ)": 2.46, "CCSD(T)": 2.44}, {"member": "e⁻ + Si(NMe2)3(NEtMe) → Si(NMe2)2(NEtMe)⁻ + NMe2 (X = NMe2, dimethylamido)", "ωB97M-V": 3.18, "PBE0-D3(BJ)": 3.08, "r²SCAN-D4": 2.93, "B2GP-PLYP-D3(BJ)": 3.27}, {"member": "e⁻ + Si(NEtMe)(OMe)3 → Si(NEtMe)(OMe)2⁻ + OCH3 (X = OMe, methoxo)", "ωB97M-V": 3.89, "PBE0-D3(BJ)": 3.77, "r²SCAN-D4": 3.76, "B2GP-PLYP-D3(BJ)": 4.06}], "agreement": {"margin": 0.05, "all methods": {"on_each_member's_sign": {"agree": 6, "disagree": 0}, "on_each_pair's_order": {"agree": 15, "disagree": 0}}, "PBE0-D3(BJ) against ωB97M-V": {"on_each_member's_sign": {"agree": 6, "disagree": 0}, "on_each_pair's_order": {"agree": 15, "disagree": 0}, "mean_difference": -0.0533, "mean_absolute_difference_as_percent_of_the_mean_size": 2.0, "mean_absolute_difference_in_changes_between_members_as_percent_of_their_mean_size": 5.8}, "r²SCAN-D4 against ωB97M-V": {"on_each_member's_sign": {"agree": 6, "disagree": 0}, "on_each_pair's_order": {"agree": 15, "disagree": 0}, "mean_difference": -0.0567, "mean_absolute_difference_as_percent_of_the_mean_size": 4.0, "mean_absolute_difference_in_changes_between_members_as_percent_of_their_mean_size": 16.2}, "B2GP-PLYP-D3(BJ) against ωB97M-V": {"on_each_member's_sign": {"agree": 6, "disagree": 0}, "on_each_pair's_order": {"agree": 15, "disagree": 0}, "mean_difference": 0.0867, "mean_absolute_difference_as_percent_of_the_mean_size": 2.7, "mean_absolute_difference_in_changes_between_members_as_percent_of_their_mean_size": 6.9}, "CCSD(T) against ωB97M-V": {"on_each_member's_sign": {"agree": 4, "disagree": 0}, "on_each_pair's_order": {"agree": 6, "disagree": 0}, "mean_difference": 0.035, "mean_absolute_difference_as_percent_of_the_mean_size": 2.1, "mean_absolute_difference_in_changes_between_members_as_percent_of_their_mean_size": 8.0}}}]}